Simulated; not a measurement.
{"formula": "TlCo2PaO6", "space_group": "Cmcm", "property": "orbital make-up of the electronic states", "method": {"name": "r²SCAN+U (U = 2.3 eV on Co), with Löwdin's projections of the states", "program": "our DFT code", "known_error": "In our tests on eleven compounds of Cr to Ni, VASP's U, which acts on other orbitals than our DFT code's, gave the d states 1 to 9 points more of the valence edge, in one made the lowest empty state another band's, and moved the d states' centre up by up to 0.4 eV and the anion's p down by up to 0.6 in the five where those were compared, while another choice of orbitals often changes a share by 10 to 60% of itself."}, "notes": ["Our DFT code projects the states on free atoms' orbitals, made orthogonal by Löwdin's method, and our own script averages over energy, so counts and shares are approximate.", "A shell's centre is the mean energy of the middle 80% of its filled states, over all its element's atoms, and its marks are the means around their 10% and 90% points. Its count includes its share of the bonds, so a formally empty shell has one too.", "What a shell has below the lowest energy that is counted, as in the 2s bands of N, O and F, is left out, so its count can be short.", "Energies are from the valence-band top, and states are counted down to −12 eV, or −17 for Tl 6s. A shell may have gaps between its marks, so its centre is a mean and needn't be a level. Weight in a distant band can pull a mark far out, and the centre too.", "The U lowers the filled states of the shell that it acts on and raises the empty ones, so these figures depend on its size.", "In reality the 5f states of Pa are much changed by spin–orbit coupling and by correlation, which are left out, so their figures are only a rough guide.", "The shares of the highest filled and the lowest empty state are means over any states that are degenerate with them. Those within 0.3 eV can differ, since a flatter band nearby can outweigh that state.", "The rest of the states lies in shells that aren't named, such as most elements' outer s, or in no orbital, as between the atoms. Most metals' empty p shells aren't projected on, so their neighbours' counts and shares take in part of that weight.", "The d shell of Pa is wide enough to take in part of the neighbours' states, so its weight in the filled states can be too high.", "These states are calculated without spin–orbit coupling, which would split Tl 6p.", "The remaining notes are on the crystal's structure and ground state.", "Few compounds of Pa have been made, so a missing competing phase is likelier than usual.", "In our tests on oxides, the gap in r²SCAN with a U missed measured ones by 0.5 eV on average, and was about as often too wide as too narrow.", "With spin–orbit coupling a gap in r²SCAN+U is usually too narrow, so it needn't be nearer the real one than the gap without.", "r²SCAN+U can choose the wrong magnetic order, or give one to a crystal that really has none."], "caution": "The crystal's structure or ground state is in some doubt; see the notes after the results.", "values": {"filled_shells": {"Tl 6s": {"electrons_per_atom": 1.9, "centre_eV": -3.11, "lower_mark_eV": -4.7, "upper_mark_eV": -0.7}, "Tl 6p": {"electrons_per_atom": 0.5, "centre_eV": -2.38, "lower_mark_eV": -4.3, "upper_mark_eV": -0.8}, "Co 3d": {"electrons_per_atom": 6.8, "centre_eV": -4.11, "lower_mark_eV": -6.2, "upper_mark_eV": -0.8}, "Pa 6d": {"electrons_per_atom": 1.6, "centre_eV": -3.16, "lower_mark_eV": -5.3, "upper_mark_eV": -1.3}, "Pa 5f": {"electrons_per_atom": 1.5, "centre_eV": -1.79, "lower_mark_eV": -3.7, "upper_mark_eV": -0.4}, "O 2p": {"electrons_per_atom": 4.8, "centre_eV": -2.16, "lower_mark_eV": -4.7, "upper_mark_eV": -0.5}}, "shares_within_0.3_eV_of_the_valence_band_top_percent": {"O 2p": 70, "Co 3d": 15, "Pa 5f": 5, "Tl 6s": 4, "Pa 6d": 1, "the rest": 5}, "shares_within_0.3_eV_of_the_conduction_band_bottom_percent": {"Co 3d": 69, "O 2p": 17, "Pa 5f": 8, "Pa 6d": 2, "Tl 6p": 1, "the rest": 3}, "shares_of_the_highest_filled_state_percent": {"O 2p": 74, "Co 3d": 13, "Tl 6s": 5, "Pa 5f": 2, "Pa 6d": 1, "the rest": 4}, "shares_of_the_lowest_empty_state_percent": {"Co 3d": 77, "O 2p": 12, "Pa 5f": 9, "Pa 6d": 1, "Tl 6p": 1}}, "structure": {"cell": {"a": 8.289, "b": 12.104, "c": 6.965}, "sites": [["Tl", "4c", 0, 0.1345, 0.25], ["Co", "8g", 0.169, 0.3883, 0.25], ["Pa", "4c", 0, 0.6585, 0.25], ["O", "8f", 0, 0.3486, 0.0663], ["O", "8g", 0.1815, 0.784, 0.25], ["O", "8g", 0.1914, 0.5349, 0.25]], "relaxed_in": "r²SCAN+U (U = 2.3 eV on Co)", "starting_structure": "a calculated one from the Alexandria database"}, "ground_state": {"method": "r²SCAN+U", "program": "our DFT code", "energy_above_hull_meV_per_atom": 190, "magnetic_order": "antiferromagnetic"}, "notes_on_the_results": {"notes": ["The remaining notes are on the crystal's structure and ground state.", "The crystal's relaxation began in space group C2/c with 20 atoms in the primitive cell, and ended within 0.03 Å of the higher symmetry of space group Cmcm.", "The electrons with a U may settle in several states, and this is the lowest that a search found in this cell.", "The ground state's band edges weren't searched for again with spin–orbit coupling, so its gap with that may be too wide."]}, "run_times": {"this_property": ["Our DFT code, r²SCAN+U single point with density of states (40 atoms, 48 k-points, 256-point k-mesh for the density of states, spin-polarised): 3.4 min on 16 vCPUs (AMD EPYC)."]}}